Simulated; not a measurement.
{"series": "SiHI2* → SiHI* + I* on CsCl-type RuSi(110)", "what_changes": "the layer that covers the face", "about": "These values are gathered from the members' own records, and the series may have further members that aren't given here. A pair of members is compared in the methods that have both. The methods disagree on it if two put it in opposite orders, each by more than any stated margin, and it's otherwise too close to tell if one is within that margin. Signs are counted likewise. A percentage is null where the mean size is within the margin. Agreement between methods doesn't show that they're right.", "quantities": [{"quantity": "the top above the reactants, in eV", "methods_and_checks": ["Plane-wave PAW DFT. rev-vdW-DF2 made the structures and vibrations, from starts that learned potentials proposed, and r²SCAN+rVV10, optB88-vdW and RPBE are single points on those structures. optB88-vdW is close kin to rev-vdW-DF2, so their agreement shows little. RPBE has no dispersion, so it binds large fragments too weakly, to the slab and to each other. A star marks what is adsorbed. Energies are electronic, with no zero-point energy unless they say so. PET-MAD ran with D3 dispersion. A covered cell keeps its whole layer, and no barrier to getting through that is counted. Against 15 barriers of small molecules on Ru, Rh, Ir and NiAl, derived from measurements (three are those of functionals that match molecular beams, one of them RPBE), the mean absolute error was 0.41 eV (46% of the mean size) in rev-vdW-DF2, 0.50 (55%) in r²SCAN+rVV10, 0.35 (39%) in optB88-vdW and 0.16 (18%) in RPBE. On average rev-vdW-DF2 put the 7 from the gas 0.56 eV (77%) too low, the 5 splittings on the surface 0.29 eV (31%) too low and the 3 recombinations 0.28 eV (22%) too high. In rev-vdW-DF2, 29 differences between them of over 0.2 eV (0.87 on average) were 58% off, and 86% had the right sign. So rev-vdW-DF2 missed our pass mark (0.2 eV and 25%, with differences under 50% off and 85% right in sign). RPBE met it. Trends between faces are barely tested. No measured case had a halogen, a precursor or a large ligand, or was on Mo or a silicide. That check is of clean faces. Among spectators only two values were checked, water's binding among O on Ru and CO's barrier to burning among O on Rh (with 0.44 of a layer, against the measured 0.5), and the mean absolute error was 0.18 eV (20% of the mean size) in rev-vdW-DF2, 0.33 (37%) in r²SCAN+rVV10, 0.18 (21%) in optB88-vdW and 0.27 (30%) in RPBE. These are too few for a pass."], "members": [{"member": "none", "rev-vdW-DF2": 0.35, "r²SCAN+rVV10": 0.38, "optB88-vdW": 0.36, "RPBE": 0.4}, {"member": "Si*, 14 in the cell, or 14.4 a nm²", "note": "Its own record lists doubts.", "rev-vdW-DF2": 0.29, "r²SCAN+rVV10": 0.28, "optB88-vdW": 0.4, "RPBE": 0.41}], "agreement": {"margin": 0.05, "all methods but RPBE": {"on_each_member's_sign": {"agree": 2, "disagree": 0}, "on_each_pair's_order": {"agree": 0, "disagree": 0, "too_close_to_tell": 1}}, "all methods": {"on_each_member's_sign": {"agree": 2, "disagree": 0}, "on_each_pair's_order": {"agree": 0, "disagree": 0, "too_close_to_tell": 1}}, "r²SCAN+rVV10 against rev-vdW-DF2": {"on_each_member's_sign": {"agree": 2, "disagree": 0}, "on_each_pair's_order": {"agree": 1, "disagree": 0}, "mean_difference": 0.01, "mean_absolute_difference_as_percent_of_the_mean_size": 6.2, "mean_absolute_difference_in_changes_between_members_as_percent_of_their_mean_size": 66.7}, "optB88-vdW against rev-vdW-DF2": {"on_each_member's_sign": {"agree": 2, "disagree": 0}, "on_each_pair's_order": {"agree": 0, "disagree": 0, "too_close_to_tell": 1}, "mean_difference": 0.06, "mean_absolute_difference_as_percent_of_the_mean_size": 18.8, "mean_absolute_difference_in_changes_between_members_as_percent_of_their_mean_size": 166.7}, "RPBE against rev-vdW-DF2": {"on_each_member's_sign": {"agree": 2, "disagree": 0}, "on_each_pair's_order": {"agree": 0, "disagree": 0, "too_close_to_tell": 1}, "mean_difference": 0.085, "mean_absolute_difference_as_percent_of_the_mean_size": 26.6, "mean_absolute_difference_in_changes_between_members_as_percent_of_their_mean_size": 116.7}}}]}